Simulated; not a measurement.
{"formula": "Ca2C2H", "space_group": "C2/c", "property": "relaxed structure and formation energy", "method": {"name": "r²SCAN", "program": "dft", "known_error": "On compounds other than oxides and halides in our tests, it missed measured formation enthalpies by 0.06 eV per atom and volumes by 1.6% on average. Its competing phases and elements may have used any of our builds. Put on one zero, their energies agreed within 0.13 meV per atom in nine of ten, but about one magnetic run in fifty ended in another state."}, "notes": ["A learned potential took the relaxation's first steps, and DFT finished it. No distortion of lower symmetry was looked for, except any that an order of spins or orbitals brings, so the crystal may be unstable against one.", "The hull is built from a list of measured and predicted phases of these elements, in the same method. Most of those were relaxed by a learned potential and then loosely by DFT, which in a few left the potential's cell as it was.", "The states at the Fermi level are averaged over about 0.1 eV.", "The formation energy leaves out zero-point energy, which matters with so much hydrogen.", "The formation energy is relative to fcc Ca, graphite and H₂ molecules."], "structure": {"cell": {"a": 12.66, "b": 4.404, "c": 6.501, "beta": 108.54}, "sites": [["Ca", "8f", 0.1318, 0.1776, 0.0976], ["C", "8f", 0.2219, 0.3586, 0.5223], ["H", "4e", 0, 0.9591, 0.25]], "relaxed_in": "r²SCAN", "before_relaxation": {"source": "a calculated one, made by putting other elements into a structure from the Materials Project or the Crystallography Open Database and relaxing it with the learned potential PET-OMat", "space_group": "C2/c", "cell": {"a": 12.896, "b": 4.328, "c": 6.529, "beta": 108.97}, "sites": [["Ca", "8f", 0.1318, 0.1769, 0.0996], ["C", "8f", 0.2199, 0.361, 0.5151], ["H", "4e", 0, 0.9535, 0.25]]}}, "values": {"formation_energy_eV_per_atom": -0.268, "energy_above_hull_meV_per_atom": 121, "cohesive_energy_eV_per_atom": 4.61, "band_gap_eV": 0.0, "states_at_fermi_level_per_eV_per_atom": 0.35, "unenhanced_sommerfeld_coefficient_mJ_per_K2_per_mol_of_atoms": 0.82, "density_g_per_cm3": 2.03, "volume_Å3_per_atom": 17.18, "magnetic_order": "none", "dimensions_of_bonding": 3, "is_polar": false, "nearest_neighbours_Å": {"C–C": 1.28, "Ca–H": 2.4}, "neighbours": {"Ca": "2 H at 2.40 and 2.42 Å and 5 C at 2.46 to 2.75 Å", "C": "1 C at 1.28 Å and 5 Ca at 2.46 to 2.75 Å", "H": "4 Ca (2 at 2.40 and 2 at 2.42 Å)"}, "shortest_distances_of_other_pairs_Å": {"Ca–Ca": 3.53}, "lowest_mixture_of_other_formulas": [{"formula": "Ca2C3", "space_group": "C2/m", "share_of_atoms": 0.667, "formation_energy_eV_per_atom": -0.28, "structure_is_from": "our own calculations"}, {"formula": "CaH2", "space_group": "Pnma", "share_of_atoms": 0.3, "formation_energy_eV_per_atom": -0.673, "structure_is_from": "the Materials Project"}, {"formula": "Ca", "share_of_atoms": 0.033}], "energy_above_that_mixture_meV_per_atom": 121}, "notes_on_the_results": {"notes": ["Through its 5 C and 2 H, Ca shares faces with 4 Ca, edges with 4 Ca, and corners with 6 Ca.", "Another structure of this formula, one from Alexandria in space group Imma, lies 15 meV per atom below the crystal. That structure has a formation energy of −0.283 eV per atom and 16.1 Å³ per atom, and is listed with 10 atoms in its primitive cell. On its own mesh of k-points, that structure's gap is zero in r²SCAN.", "No moments survive from a start with parallel spins."]}, "run_times": {"relaxation_and_ground_state": ["The learned potential PET-MAD, first guess at the structure, which DFT may not use (10 atoms): 18 s on 4 vCPUs (AMD EPYC).", "r²SCAN single point, 2 runs (10 atoms): 12 s (225 k-points, light settings) and 14 s (72 k-points, spin-polarised) on 4 vCPUs (Intel Xeon).", "r²SCAN single point, 2 runs (10 atoms): 9 s (225 k-points, spin-polarised, light settings) and 14 s (576 k-points) on 16 vCPUs (Intel Xeon).", "r²SCAN relaxation (10 atoms, 243 k-points, 7 steps): 13 s on 16 vCPUs (Intel Xeon).", "r²SCAN single point with band energies (10 atoms, 288 k-points, bands at 396 k-points): 13 s on 16 vCPUs (Intel Xeon).", "Together these used 16 vCPU-minutes."]}}